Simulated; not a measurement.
{"formula": "Cs2Hg2SnBr4", "space_group": "I4/mmm", "property": "Bader charges", "method": {"name": "r²SCAN+rVV10, with Bader's analysis of the density", "program": "our DFT code", "known_error": "In our tests on over 100 crystals, our DFT code's and VASP's mean charges of an element differed by 0.01 e in the median, and by about 0.3 e at most, in perchlorates, where our DFT code's match a calculation with all the electrons."}, "notes": ["A Bader charge is not an oxidation state: in a salt it's usually smaller, and in an alloy it also counts how the atoms share the space.", "Our own script averages the atoms' charges, and gives any maximum of the density on a bond between two like atoms of a non-metal or metalloid to those atoms.", "Electrons between the atoms, as in an electride, count as an atom's unless the density has a maximum there.", "The values leave out spin–orbit coupling."], "caution": "The crystal's structure or ground state is in some doubt; see the notes after the results.", "structure": {"cell": {"a": 8.544, "c": 8.591}, "sites": [["Cs", "4d", 0, 0.5, 0.25], ["Hg", "4e", 0, 0, 0.336], ["Sn", "2a", 0, 0, 0], ["Br", "8h", 0.2405, 0.2405, 0]], "relaxed_in": "r²SCAN+rVV10", "starting_structure": "a calculated one from the Alexandria database"}, "values": {"mean_charges_e": {"Cs": 0.84, "Hg": 0.05, "Sn": 1.03, "Br": -0.7}, "mean_basin_volumes_Å3": {"Cs": 37.3, "Hg": 32.8, "Sn": 22.4, "Br": 37.7}}, "ground_state": {"method": "r²SCAN+rVV10", "program": "our DFT code", "energy_above_hull_meV_per_atom": 27, "magnetic_order": "none"}, "notes_on_the_results": {"notes": ["The remaining notes are on the crystal's structure and ground state.", "The ground state's bands, in r²SCAN+rVV10, touch or overlap only slightly, and that functional can close a real gap."]}, "run_times": {"this_property": ["Our DFT code, r²SCAN+rVV10 single point with Bader charges (9 atoms, 5×5×5 k-mesh): 32 s on 4 vCPUs (Intel Xeon)."]}}